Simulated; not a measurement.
{"formula": "CaNi(CO3)2", "space_group": "R-3", "property": "band gap and magnetic moments under pressure", "method": {"name": "r²SCAN+U (U = 2.4 eV on Ni), from cells of slightly less and more volume with the shape and atoms relaxed, at 0 K", "program": "dft", "known_error": "In our tests of r²SCAN on nine mostly stiff crystals without moments, the gap's dE/d ln V was on average 1.0 eV from the measured one and its dE/dP 7 meV per GPa, though a soft crystal's error per GPa can be many times that, and those tests say nothing of a magnet's slopes."}, "notes": ["The remaining notes are on the crystal's structure and ground state.", "In our tests on oxides of divalent Mn or Ni, the gap in r²SCAN with a U was mostly too narrow, by up to 1.8 eV.", "r²SCAN+U can choose the wrong magnetic order, or give one to a crystal that really has none."], "caution": "Some of these results are doubtful; see the notes after them.", "values": {"gap_slope_with_pressure_meV_per_GPa": 19.4, "gap_slope_with_log_volume_eV": -2.02, "least_direct_gap_slope_with_log_volume_eV": null, "log_moment_slope_with_log_volume": -0.02, "hydrostatic_bulk_modulus_GPa": 104}, "structure": {"cell": {"a": 4.787, "c": 15.904}, "sites": [["Ca", "3a", 0, 0, 0], ["Ni", "3b", 0, 0, 0.5], ["C", "6c", 0, 0, 0.2412], ["O", "18f", 0.0294, 0.282, 0.2428]], "relaxed_in": "r²SCAN+U (U = 2.4 eV on Ni)", "starting_structure": "a calculated one from the Alexandria database"}, "ground_state": {"method": "r²SCAN+U", "program": "dft", "energy_above_hull_meV_per_atom": 3, "band_gap_eV": 3.92, "magnetic_order": "ferromagnetic", "kind_of_order_is_decided_in_this_method": false}, "notes_on_the_results": {"notes": ["With 2% less and more volume (steps of 0.02 in ln V), and the shape and atoms relaxed, in the same magnetic order, the pressure changes by +2.17 and −1.99 GPa, which is a bulk modulus of 104 GPa. Each 1% of volume changes a by 0.19% and c by 0.62%.", "The r²SCAN+U gap changes by +38 meV when squeezed and by −43 meV when stretched, so dE/d ln V is −2.02 eV and dE/dP is 19.4 meV per GPa.", "The least direct gap changes by +67 meV when squeezed and by −75 meV when stretched. Those make no single slope. The squeezed side alone gives a dE/d ln V of −3.33 eV and the stretched side −3.74, and neither counts as a result.", "The integral of the spin density's size, which is 0.21 μB per atom, changes by +0.03% when squeezed and by −0.03% when stretched, so d ln m/d ln V is −0.02. The net moment doesn't change.", "The remaining notes are on the crystal's structure and ground state.", "The magnetic order is undecided, since the lowest states are too close to rank with confidence.", "The gap depends on the order: in r²SCAN+U and on the same k-points, another state, with opposed spins and no net moment, has a gap that is 0.10 eV wider."]}, "run_times": {"this_property": ["r²SCAN+U relaxation in a fixed cell, 5 runs (10 atoms, 432 k-points, spin-polarised): from 11 s (1 step) to 29 s (5 steps) on 16 vCPUs (AMD EPYC), summing to 88 s.", "r²SCAN+U single point with band energies, 3 runs (10 atoms, 432 k-points, bands at 54 k-points, spin-polarised): 9 to 11 s each on 16 vCPUs (AMD EPYC), summing to 29 s.", "Together these used 31 vCPU-minutes."]}}